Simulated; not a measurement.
{"material": "amorphous Al₈₅Sc₁₅ oxynitride with 50% N", "nominal_atomic_percent": {"Al": 38.64, "N": 27.27, "O": 27.27, "Sc": 6.82}, "how_its_cells_were_made": "The learned potential PET-MAD-S 1.6 cooled 6 melts of about 99 atoms (starting temperature 3500 to 3900 K) at 76 to 87 K/ps, with its pressure corrected to DFT's, to 45% of their starting temperature, and then to 300 K in a few ps. VASP, in r²SCAN+rVV10 without spin, then relaxed each glass's atoms and volume at 0 K. Springs kept the hot anions from pairing. So fast a quench leaves more disorder than a real glass has, and the composition may really crystallise or unmix.", "cells": 6, "density": {"method": "The volume that VASP's r²SCAN+rVV10 gave after the learned potential's quench.", "known_error": "It was 4% from the measured density (root mean square) in 45 oxide glasses and dense films.", "g_per_cm3": 3.12}, "thermal_conductivity": {"method": "Calculated by the harmonic theory of Allen and Feldman, in r²SCAN+rVV10 without spin, by our plane-wave PAW DFT code. That relaxed each cell's atoms again at its volume, to 0.003 eV/Å, and found its force constants by perturbation theory, at 500 eV and Γ. They were interpolated to 4×4×4 wavevectors, with the long-ranged forces of the Born charges. A mode's diffusivity sums its couplings to the others by the heat flux, and we gave that sum's delta function a Gaussian's standard deviation of 1.5 to 1.6 meV, which is four spacings of the lower half of the modes. The modes have Bose–Einstein statistics, and the structure is frozen at every temperature. Anharmonicity, the long free paths of sound waves, any electrons' heat and a film's interfaces are left out.", "known_error": "It usually reads low, and it failed its check on films. For about 55 bulk oxide glasses at room temperature, it gave a median 0.8 of the measured value, and 0.65 to 1.1 for eight in ten. About a quarter of those were measured as diffusivities, which we multiplied by our own heat capacities. For 19 oxide and nitride films the median was 0.8 too, but that range was 0.5 to 1.6, and it predicted the changes between one laboratory's films no better than assuming none. In–Zn and In–Ga–Zn oxides read 0.45 to 0.75, and no oxide of Hf or Zr could be checked. Other temperatures are nearly unchecked, and the cold values can be much lower still, as Si₃N₄'s was at 100 K.", "numerical_tests": "In tests on three to fourteen oxide cells each, other k-points, a higher cutoff or HSE06 moved the value at 300 K by under 2%. Twice the atoms moved Al₂O₃'s by 2%, and SiO₂'s by −1 ± 8%. VASP's force constants, with our own sum, agreed within 3% in two cells.", "cautions": ["Some of these results are doubtful; see the notes after them."], "at_300_k_w_per_m_k": 1.4, "its_standard_error_over_the_cells": 0.02, "by_cell_at_300_k_w_per_m_k": {"1": 1.43, "2": 1.31, "3": 1.42, "4": 1.41, "5": 1.37, "6": 1.45}, "thermal_diffusivity_at_300_k_mm2_per_s": 0.601, "by_temperature_w_per_m_k": {"100 K": 0.54, "150 K": 0.858, "200 K": 1.1, "250 K": 1.27, "300 K": 1.4, "400 K": 1.56, "500 K": 1.66, "600 K": 1.71}, "notes_on_the_results": {"cautions": ["In cells 1, 2, 3, 4 and 5, halving or doubling the Gaussian changes the value at 100 K by 11 to 17%."]}}, "minimum_thermal_conductivity": {"method": "Cahill and Pohl's formula, for comparison, with the speeds of sound from Voigt's averages of VASP's r²SCAN+rVV10 elastic constants. For those a learned potential proposed how the ions follow a strain.", "known_error": "For about 75 oxides and nitrides, the value at 300 K was a median 1.0 times the measured one, and 0.7 to 1.6 for eight in ten. Such cells' Young's moduli average about a fifth under the measured ones, so the speeds are probably a tenth low.", "longitudinal_and_transverse_speeds_km_per_s": [8.58, 4.76], "at_300_k_w_per_m_k": 1.4, "at_high_temperature_w_per_m_k": 2.0}, "thermodynamics": {"method": "Our harmonic sums over the same r²SCAN+rVV10 modes of our DFT code, at constant volume.", "known_error": "They weren't checked against measurements. They leave out anharmonicity, expansion, the glass transition and the configurational entropy.", "heat_capacity_j_per_g_k": {"100 K": 0.207, "150 K": 0.374, "200 K": 0.525, "250 K": 0.649, "300 K": 0.746, "400 K": 0.88, "500 K": 0.961, "600 K": 1.01}, "vibrational_entropy_at_300_k_j_per_k_and_mole_of_atoms": 13.1, "zero_point_energy_mev_per_atom": 89.8}, "vibrations": {"method": "Our sums over the same harmonic r²SCAN+rVV10 modes and Allen–Feldman diffusivities of our DFT code, with the cells pooled. A participation ratio is 1 where all atoms share a mode's energy equally.", "known_error": "They weren't checked against measurements. In four cells of various glasses, VASP's wavenumbers agreed within about 5 cm⁻¹ (root mean square). So small a cell describes the lowest band poorly, and overstates a localised mode's participation ratio.", "columns": ["per cent of the modes", "their mean diffusivity in mm²/s", "per cent of the conductivity at 300 K", "their mean participation ratio at Γ", "per cent of the infrared intensity at Γ, by the Born charges of every cell"], "by_wavenumber_per_cm": {"0 to 100": [1.8, 1.804, 8.1, 0.18, 0.3], "100 to 200": [10.4, 0.821, 21.0, 0.39, 1.8], "200 to 300": [15.2, 0.708, 24.4, 0.45, 4.5], "300 to 400": [14.1, 0.659, 19.0, 0.47, 6.6], "400 to 500": [13.0, 0.519, 12.0, 0.46, 11.2], "500 to 600": [12.4, 0.382, 7.1, 0.41, 18.5], "600 to 700": [11.6, 0.283, 4.0, 0.33, 25.9], "700 to 800": [10.1, 0.261, 2.5, 0.25, 19.0], "800 to 900": [7.7, 0.248, 1.4, 0.2, 8.8], "900 to 1000": [3.5, 0.199, 0.4, 0.09, 3.1], "1000 to 1100": [0.3, 0.049, 0.0, 0.02, 0.4]}}, "dielectric_response": {"method": "Perturbation theory in r²SCAN+rVV10 by our DFT code, on a shifted 2×2×2 mesh, with the ions' part from the harmonic modes at Γ. One soft mode can dominate that part in a cell, so these are medians over every cell.", "known_error": "These weren't themselves checked against measurements. In 356 oxide cells both constants were a median 2% above those of a method in VASP, whose static constant erred by about 25% against measured oxides. That one was 1.6 to 1.8 times too high for five of nine films with much La or Zr, and only 0.4 to 0.6 of the four highest measured constants, those of Nb₂O₅, SrTa₂O₆, LaLuO₃ and a bismuth borate.", "electronic_dielectric_constant": 3.81, "static_dielectric_constant": 10.2, "mean_born_charges_e": {"Al": 2.63, "N": -2.44, "O": -2.13, "Sc": 3.36}}, "run_times": ["r²SCAN+rVV10 relaxation, perturbation theory with a field and Allen–Feldman sums in our DFT code, 6 runs (99 atoms): 317 to 348 s each on 16 vCPUs (AMD EPYC)."]}